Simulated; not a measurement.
{"formula": "Bi3O4Cl", "space_group": "C2/c", "property": "relaxed structure and ground state", "method": {"name": "vdW-DF2", "program": "VASP 6.6.1", "in_general": "The crystal is relaxed with density functional theory in VASP, a plane-wave PAW code, using vdW-DF2, a nonlocal van der Waals functional, with spin. DFT starts from a learned potential's guess (PET-MAD or PET-OMat) where that lies near the starting structure, and from the starting structure too where the guess goes far. A few collinear magnetic orders are tried wherever a moment survives, and the relaxation keeps the starting symmetry unless such an order lowers it. All this is at 0 K, for perfectly ordered crystals, without zero-point energy, spin–orbit coupling or a Hubbard U. VASP gives the energies, forces and stresses, and our own optimiser moves the atoms and the cell, with the stress corrected for the finite cutoff.", "caveats": ["Spin–orbit coupling, which is left out, may narrow this gap. In our tests on 266 insulators with bismuth, pooled over methods from PBE and r²SCAN to hybrids and G₀W₀, it took 0.45 eV off the gap in the median, and up to 1.7."]}, "structure": {"cell": {"a": 20.137, "b": 5.886, "c": 5.903, "beta": 107.31}, "sites": [["Bi", "4e", 0, 0.7053, 0.25], ["Bi", "8f", 0.1434, 0.2053, 0.4407], ["O", "8f", 0.0658, 0.4332, 0.4935], ["O", "8f", 0.0901, 0.0418, 0.1038], ["Cl", "4c", 0.25, 0.25, 0]], "relaxed_in": "vdW-DF2", "starting_structure": "a measured one from the Crystallography Open Database", "before_relaxation": {"space_group": "C2/c", "cell": {"a": 19.281, "b": 5.648, "c": 5.695, "beta": 105.65}, "sites": [["Bi", "4e", 0, 0.7075, 0.25], ["Bi", "8f", 0.1466, 0.2078, 0.4332], ["O", "8f", 0.0651, 0.4337, 0.4794], ["O", "8f", 0.0931, 0.0381, 0.1074], ["Cl", "4c", 0.25, 0.25, 0]]}}, "values": {"volume_Å3_per_atom": 20.88, "density_g_per_cm3": 7.22, "formation_energy_eV_per_atom": -1.437, "band_gap_eV": 2.35, "least_direct_gap_eV": 2.46, "magnetic_order": "none"}, "measured": ["Measured at an unlisted temperature: a = 19.281 Å, b = 5.648 Å, c = 5.695 Å and β = 105.65° (Zeitschrift für Kristallographie - New Crystal Structures 213, 695, 1998; COD 8101670). The relaxed volume is 11.8% larger. In the measured cell, the relaxed fractional coordinates put every atom within 0.09 Å of its measured place."], "notes_on_the_results": {"notes": ["Relaxed Bi₃O₄Cl: space group C2/c, 16 atoms in the primitive cell, 20.88 Å³ per atom, 7.22 g/cm³", "Neighbours: Bi1 has 8 O (4 at 2.29 to 2.43 and 4 at 2.76 to 2.98 Å). Bi2 has 3 O (1 at 2.15, 1 at 2.18 and 1 at 2.19 Å), 4 Cl (2 at 3.37 to 3.39 and 2 at 3.82 to 3.84 Å) and 3 Bi (2 at 3.81 and 1 at 3.88 Å) [1 more O at 3.39 Å]. O1 has 3 Bi (1 at 2.15, 1 at 2.29 and 1 at 2.43 Å). O2 has 4 Bi (2 at 2.18 to 2.19 and 2 at 2.76 to 2.98 Å, the nearest two 121° apart). Cl has 8 Bi (4 at 3.37 to 3.39 and 4 at 3.82 to 3.84 Å).", "Formation energy: −1.437 eV per atom, from rhombohedral Bi (space group R-3m), O₂ molecules and Cl₂ molecules.", "Magnetism: no moments survive from a start with parallel spins.", "Band gap (vdW-DF2): 2.35 eV, indirect, from the zone-boundary point k = (0.5, 0.5, 0) to the zone-boundary point k = (1, 0, 0). The least direct gap is 2.46 eV, at the zone-boundary point k = (1, 0, 0). Spin–orbit coupling, which is left out, may narrow this gap. In our tests on 266 insulators with bismuth, pooled over methods from PBE and r²SCAN to hybrids and G₀W₀, it took 0.45 eV off the gap in the median, and up to 1.7. Here k is in the reciprocal axes of the conventional cell."]}, "run_times": {"this_calculation": ["VASP, vdW-DF2 single point (16 atoms, 15 k-points, spin-polarised, light settings): 72 s on 32 vCPUs (AMD EPYC).", "The learned potential PET-OMat, finite-difference Hessian to precondition DFT's relaxation, 2 runs (16 atoms): 7 to 8 s each on 4 vCPUs (AMD EPYC).", "VASP, vdW-DF2 relaxation, 2 runs (16 atoms): 3.4 min (15 k-points, 6 steps) and 4.0 min (64 k-points, 3 steps) on 32 vCPUs (AMD EPYC).", "VASP, vdW-DF2 single point with band energies (16 atoms, 32 k-points, bands at 119 k-points): 3.7 min on 32 vCPUs (AMD EPYC).", "Together these used 6.6 vCPU-hours."]}}